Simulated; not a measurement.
{"material": "amorphous SiO₂/largely crystalline HfO₂ with an oxide layer of 50% Tb and 50% Tm", "family": "dipole layers between amorphous silica and largely crystalline hafnia", "design": {"dopant": "Tb", "codopant": "Tm", "share": 50}, "added_cations_1e14_per_cm2": {"Tb": 3.63, "Tm": 3.63}, "method": "Learned potentials made this structure. NEP89 quenched the two films, and PET-MAD relaxed them, and then, with every mass set to 25 u, melted the middle of the stack at 5000 K, held it at 3200 K for 4.5 ps, cooled it to 1400 K in 9 ps and then to 100 K, and relaxed it. r²SCAN in our DFT code at 500 eV (PAW, Γ point, dipole correction) then relaxed it for up to 12 steps, towards 0.12 eV/Å. Atoms tagged 0 stayed where the potentials put them, and those tagged 2 moved as one body. The undoped stacks' and crystalline oxides' values were calculated beforehand in our DFT code, with the same PAW files. A threshold shift is the vacuum step of a blank, which is the same stack with a layer of HfO₂, less this stack's. The learned potential is poor for open 4f shells, so it melted Y in place of Tb, and only the DFT relaxation tells the two apart. There Tb is trivalent, with its 4f electrons held in the core, so their levels are left out of the gap. The learned potential is poor for open 4f shells, so it melted Lu in place of Tm, and only the DFT relaxation tells the two apart. There Tm is trivalent, with its 4f electrons held in the core, so their levels are left out of the gap.", "check_against_measurements": "This method missed its check: for six elements, differences between mean shifts were 0.32 V off, where 0.25 was allowed and predicting no change gives 0.44. That supports a large change's direction, and not its size. The other quantities are unchecked. No measured shift was compared for Tb. No measured shift was compared for Tm.", "limits": "There is no silicon channel, gate metal or fixed charge, and the layer was put at the interface by hand. The potentials have no explicit long-range electrostatics. PET-MAD's energies favour large dipoles more than r²SCAN's do, so it probably exaggerates differences between layers. The slab's free faces can set its gap. The melt's height is fixed by an assumed volume for each oxide, which the added thickness mostly repeats.", "note": "This is one small glass. Its step scatters from glass to glass by 0.6 to 1.2 V, depending on the layer, so only the mean of many is a prediction. A state's shares are as our DFT code divides it among the atoms, and another division would give other shares.", "caution": "Some of these results are doubtful; see the notes after them.", "zero_of_the_shifts": "The blank only adds HfO₂ to HfO₂, which should shift nothing, yet its vacuum step lies 0.26 ± 0.05 V from that of the stack with no layer, for an unknown cause. So the zero of these shifts is unsure by about that much, and those from the blank were mostly more negative than the measured ones.", "threshold_shift_of_all_cells_V": {"mean": -0.295, "standard_error": 0.077, "cells": 128, "mean_from_the_stack_with_no_layer": -0.03}, "r2SCAN": {"vacuum_step_hafnia_less_silica_eV": -2.467, "slab_gap_eV": 3.271, "highest_filled_state_shares": {"O": 0.96, "Si": 0.03, "Hf": 0.0, "Tb": 0.0, "Tm": 0.01}, "lowest_empty_state_shares": {"O": 0.38, "Si": 0.0, "Hf": 0.62, "Tb": 0.0, "Tm": 0.0}, "threshold_shift_V": 0.842, "largest_force_left_eV_per_angstrom": 0.113, "dopants": {"Tb": {"effective_coordination_number": 5.16, "oxygen_bond_angstrom": 2.282, "share_of_its_oxygens_on_Si": 0.7, "share_of_its_oxygens_on_Hf": 0.4}, "Tm": {"effective_coordination_number": 5.08, "oxygen_bond_angstrom": 2.206, "share_of_its_oxygens_on_Si": 0.79, "share_of_its_oxygens_on_Hf": 0.37}}, "Si_O_Si_bridges": 36, "oxygens_on_one_Si": 24, "O_O_bonds": 0}, "structure_from_the_learned_potentials": {"cell_angstrom": [10.5, 10.5, 29.0], "elements": "O Si O O O O O O O O O O O Si Si Si O O Si Si O O O O Si Si O Si Si O Si O Si O O O O Si O Si Si O O O Si O O O O O Si O O O O O O O Si O Si O Si O O Si Si Si Si O O O O Hf O O O Hf O O O Hf O O Hf O O Hf Hf O O Hf O O O O Hf O O O O Hf Hf O Hf O Hf Hf O Hf O O O Hf O O Hf O O Hf O O O Hf Hf O Hf O O O O Hf Hf O O Hf O O O O O Hf O O Tb O O O Tm O Tb O O O O O O Tm Tm Tb O Tm O Tb", "tags": "10011000111011110011001000001110011011000111110101101001111000011100110012112122211122112221111112212122222121121222112122112111221221122111222111111111111111111111", "positions_angstrom": [[3.104, 5.226, 13.436], [8.002, 7.991, 5.931], [7.133, 3.147, 7.302], [7.847, 6.597, 9.342], [2.615, 5.586, 10.866], [8.863, 3.274, 5.394], [6.727, 7.056, 5.544], [1.797, 2.548, 8.381], [9.747, 8.919, 12.466], [3.347, 4.816, 16.436], [3.46, 10.482, 10.406], [3.029, 1.208, 6.467], [0.428, 0.768, 12.825], [5.442, 7.084, 16.968], [7.919, 10.344, 15.459], [2.045, 5.733, 16.675], [7.755, 9.486, 5.269], [6.931, 1.698, 5.045], [2.938, 0.942, 14.826], [6.09, 8.75, 11.764], [6.109, 5.636, 7.677], [7.339, 0.576, 7.406], [9.692, 3.444, 10.017], [2.779, 5.827, 8.283], [5.842, 5.8, 6.09], [6.678, 1.872, 8.172], [9.803, 2.257, 7.85], [6.895, 0.259, 5.847], [4.059, 9.282, 9.586], [5.649, 3.682, 16.487], [2.193, 4.744, 12.195], [10.271, 7.116, 8.062], [10.006, 3.238, 6.531], [1.17, 8.873, 17.496], [3.46, 10.126, 15.726], [5.298, 10.439, 5.849], [6.999, 4.366, 9.972], [8.034, 3.2, 10.406], [10.113, 4.796, 6.977], [2.876, 5.554, 6.683], [8.895, 7.682, 8.721], [7.343, 1.927, 9.633], [0.513, 1.349, 10.314], [5.495, 8.839, 10.262], [8.487, 8.809, 11.49], [9.0, 0.12, 14.318], [8.03, 8.326, 7.516], [5.047, 6.075, 9.902], [1.516, 6.285, 6.098], [4.68, 7.089, 15.536], [10.298, 10.001, 13.558], [4.183, 9.732, 8.015], [7.293, 9.927, 11.72], [0.881, 2.665, 5.882], [4.234, 6.1, 5.959], [9.111, 8.662, 9.997], [7.383, 7.612, 12.003], [5.066, 8.412, 12.95], [3.432, 6.332, 9.688], [3.01, 3.944, 6.49], [10.464, 6.344, 6.638], [6.355, 4.455, 5.275], [4.367, 0.51, 7.052], [0.597, 4.983, 12.595], [4.02, 2.141, 14.79], [6.5, 5.702, 9.236], [2.219, 2.569, 6.801], [7.271, 3.165, 5.689], [0.268, 2.39, 9.148], [3.16, 7.927, 9.72], [9.401, 7.14, 5.632], [5.075, 1.674, 7.955], [5.374, 8.517, 17.743], [9.234, 10.156, 23.527], [5.227, 5.904, 18.08], [0.343, 2.242, 20.357], [5.734, 8.692, 22.134], [9.342, 6.59, 19.707], [2.234, 0.915, 21.947], [2.235, 3.44, 22.135], [7.484, 0.949, 23.903], [10.337, 8.184, 16.274], [0.896, 10.196, 20.004], [2.883, 0.098, 13.415], [7.483, 7.574, 22.423], [3.982, 6.2, 23.894], [3.449, 7.389, 20.22], [2.188, 5.691, 19.97], [2.234, 10.157, 23.528], [3.985, 9.008, 23.954], [9.232, 0.909, 21.944], [7.513, 8.568, 18.204], [8.939, 9.073, 19.535], [0.175, 4.937, 19.641], [3.258, 10.241, 19.065], [7.233, 7.24, 19.902], [5.875, 1.5, 19.662], [3.984, 0.95, 23.898], [2.234, 8.69, 22.136], [0.841, 4.649, 16.501], [5.735, 6.166, 21.942], [2.079, 8.687, 19.218], [3.984, 2.325, 22.428], [9.234, 3.435, 22.138], [5.734, 4.909, 23.524], [7.481, 3.759, 23.953], [3.982, 7.576, 22.425], [9.299, 3.417, 19.354], [7.483, 9.008, 23.95], [4.292, 3.623, 17.911], [10.007, 1.447, 18.152], [0.485, 3.756, 23.953], [7.879, 2.002, 20.199], [5.735, 10.158, 23.527], [9.236, 8.687, 22.135], [0.481, 6.198, 23.903], [9.548, 0.393, 19.825], [2.137, 6.476, 18.105], [9.237, 6.159, 21.942], [2.241, 1.325, 19.67], [2.228, 6.164, 21.944], [3.984, 3.759, 23.953], [8.015, 4.908, 19.818], [0.467, 2.629, 16.707], [0.483, 7.57, 22.428], [9.371, 7.158, 17.838], [5.982, 5.42, 19.87], [3.981, 2.046, 20.392], [0.484, 9.006, 23.955], [7.483, 6.2, 23.895], [6.754, 10.461, 18.652], [2.234, 4.908, 23.526], [7.483, 2.322, 22.429], [0.648, 7.41, 20.31], [2.169, 3.128, 11.951], [0.484, 2.322, 22.427], [5.734, 3.442, 22.133], [0.706, 9.14, 14.588], [3.826, 4.661, 19.767], [8.746, 9.505, 16.654], [5.736, 0.916, 21.946], [9.234, 4.907, 23.527], [0.482, 0.947, 23.899], [5.978, 3.499, 19.206], [3.242, 8.461, 14.304], [6.675, 9.371, 15.142], [7.263, 1.233, 15.954], [2.124, 2.682, 18.085], [4.571, 4.27, 14.685], [6.613, 5.005, 14.384], [7.646, 3.45, 15.716], [9.075, 3.632, 17.416], [1.565, 6.831, 15.548], [4.753, 1.668, 17.981], [1.528, 1.523, 15.46], [9.8, 3.362, 14.751], [9.189, 6.955, 14.895], [7.017, 7.095, 14.445], [0.03, 5.397, 14.569], [10.201, 2.817, 12.432], [8.139, 2.987, 11.982], [2.234, 1.049, 11.575], [7.049, 7.055, 16.677], [5.315, 0.061, 16.717]]}, "structure_after_r2SCAN": {"cell_angstrom": [10.5, 10.5, 29.0], "elements": "O Si O O O O O O O O O O O Si Si Si O O Si Si O O O O Si Si O Si Si O Si O Si O O O O Si O Si Si O O O Si O O O O O Si O O O O O O O Si O Si O Si O O Si Si Si Si O O O O Hf O O O Hf O O O Hf O O Hf O O Hf Hf O O Hf O O O O Hf O O O O Hf Hf O Hf O Hf Hf O Hf O O O Hf O O Hf O O Hf O O O Hf Hf O Hf O O O O Hf Hf O O Hf O O O O O Hf O O Tb O O O Tm O Tb O O O O O O Tm Tm Tb O Tm O Tb", "tags": "10011000111011110011001000001110011011000111110101101001111000011100110012112122211122112221111112212122222121121222112122112111221221122111222111111111111111111111", "positions_angstrom": [[2.822, 5.401, 13.52], [8.002, 7.991, 5.931], [7.133, 3.147, 7.302], [7.84, 6.653, 9.391], [2.712, 5.734, 10.873], [8.863, 3.274, 5.394], [6.727, 7.056, 5.544], [1.797, 2.548, 8.381], [9.854, 9.324, 12.378], [3.644, 5.477, 16.336], [3.66, 10.449, 10.518], [3.029, 1.208, 6.467], [0.618, 1.146, 12.612], [5.734, 7.782, 16.897], [8.167, 11.011, 15.324], [2.361, 6.412, 16.564], [7.755, 9.486, 5.269], [6.931, 1.698, 5.045], [3.169, 1.581, 14.691], [6.252, 9.018, 11.646], [6.109, 5.636, 7.677], [7.339, 0.576, 7.406], [9.775, 3.227, 10.114], [2.779, 5.827, 8.283], [5.842, 5.8, 6.09], [6.678, 1.872, 8.172], [9.803, 2.257, 7.85], [6.895, 0.259, 5.847], [4.17, 9.293, 9.581], [5.867, 4.32, 16.353], [2.11, 4.943, 12.121], [10.271, 7.116, 8.062], [10.006, 3.238, 6.531], [1.437, 9.517, 17.349], [3.659, 10.792, 15.65], [5.298, 10.439, 5.849], [7.131, 4.366, 9.916], [8.083, 3.154, 10.425], [10.113, 4.796, 6.977], [2.876, 5.554, 6.683], [8.895, 7.682, 8.721], [7.332, 1.925, 9.641], [0.652, 1.011, 10.029], [5.646, 8.832, 10.163], [8.632, 9.088, 11.374], [9.188, 0.743, 14.102], [8.03, 8.326, 7.516], [5.097, 6.027, 9.903], [1.516, 6.285, 6.098], [4.932, 7.772, 15.496], [10.432, 10.456, 13.389], [4.183, 9.732, 8.015], [7.422, 10.202, 11.47], [0.881, 2.665, 5.882], [4.234, 6.1, 5.959], [9.222, 8.719, 9.925], [7.566, 7.932, 12.01], [5.283, 8.833, 12.904], [3.509, 6.364, 9.637], [3.01, 3.944, 6.49], [10.464, 6.344, 6.638], [6.355, 4.455, 5.275], [4.367, 0.51, 7.052], [0.514, 5.282, 12.376], [4.321, 2.712, 14.709], [6.548, 5.69, 9.224], [2.219, 2.569, 6.801], [7.271, 3.165, 5.689], [0.286, 2.233, 9.122], [3.271, 7.952, 9.67], [9.401, 7.14, 5.632], [5.075, 1.674, 7.955], [5.682, 9.214, 17.676], [9.614, 10.907, 23.414], [5.552, 6.581, 17.992], [0.726, 2.978, 20.252], [6.114, 9.443, 22.021], [9.693, 7.33, 19.612], [2.614, 1.666, 21.834], [2.615, 4.191, 22.023], [7.865, 1.7, 23.79], [10.588, 8.775, 16.151], [1.258, 10.921, 19.894], [3.111, 0.708, 13.31], [7.864, 8.324, 22.311], [4.363, 6.951, 23.782], [3.791, 8.154, 20.088], [2.56, 6.445, 19.862], [2.615, 10.908, 23.416], [4.366, 9.759, 23.842], [9.612, 1.66, 21.832], [7.823, 9.282, 18.097], [9.288, 9.8, 19.4], [0.545, 5.694, 19.546], [3.562, 10.979, 18.812], [7.588, 7.97, 19.816], [6.255, 2.235, 19.543], [4.365, 1.701, 23.786], [2.615, 9.441, 22.024], [1.136, 5.349, 16.425], [6.115, 6.917, 21.829], [2.399, 9.415, 19.037], [4.364, 3.076, 22.315], [9.614, 4.186, 22.026], [6.115, 5.66, 23.411], [7.861, 4.51, 23.841], [4.363, 8.327, 22.313], [9.675, 4.164, 19.295], [7.863, 9.758, 23.838], [4.6, 4.333, 17.85], [10.372, 2.152, 18.047], [0.866, 4.508, 23.841], [8.256, 2.737, 20.102], [6.115, 10.909, 23.414], [9.616, 9.438, 22.023], [0.862, 6.949, 23.791], [9.908, 1.114, 19.707], [2.508, 7.176, 17.98], [9.618, 6.91, 21.83], [2.604, 2.043, 19.54], [2.609, 6.915, 21.832], [4.365, 4.51, 23.841], [8.376, 5.635, 19.77], [0.762, 3.33, 16.588], [0.864, 8.321, 22.316], [9.634, 7.839, 17.742], [6.342, 6.136, 19.776], [4.347, 2.758, 20.278], [0.865, 9.757, 23.842], [7.864, 6.952, 23.782], [7.09, 11.173, 18.555], [2.614, 5.659, 23.414], [7.863, 3.073, 22.316], [1.009, 8.159, 20.198], [2.07, 3.35, 11.85], [0.865, 3.072, 22.315], [6.114, 4.193, 22.02], [0.879, 9.704, 14.45], [4.197, 5.401, 19.74], [9.041, 10.159, 16.478], [6.117, 1.667, 21.834], [9.615, 5.658, 23.415], [0.862, 1.698, 23.786], [6.346, 4.231, 19.089], [3.469, 9.121, 14.255], [6.91, 10.045, 15.055], [7.58, 1.921, 15.847], [2.498, 3.406, 17.98], [4.771, 4.828, 14.578], [6.826, 5.626, 14.294], [7.915, 4.162, 15.705], [9.385, 4.34, 17.378], [1.902, 7.493, 15.416], [5.121, 2.392, 17.903], [1.779, 2.211, 15.301], [10.09, 3.96, 14.775], [9.511, 7.467, 14.821], [7.296, 7.68, 14.365], [0.459, 5.98, 14.379], [10.197, 3.137, 12.612], [8.136, 3.064, 12.013], [2.34, 1.296, 11.321], [7.336, 7.744, 16.59], [5.544, 0.752, 16.613]]}, "notes_on_the_results": {"known_limit": "Where our DFT code holds a lanthanide's 4f shell in the core, it uses pslibrary's PAW files with an added f projector. That projector was set by agreement with VASP, so a repeat in VASP isn't wholly independent. "}, "run_times": ["melt and quench of 2 cells with the learned potential PET-MAD, 64 runs (164 atoms): 1,967 to 5,433 s each on 4 vCPUs (AMD EPYC, Intel Xeon).", "r²SCAN relaxation in our DFT code, 128 runs (164 atoms): 155 to 978 s each on 16 vCPUs (AMD EPYC, Intel Xeon).", "HSE06 single point in our DFT code, 4 runs (164 atoms): 608 to 1,750 s each on 16 vCPUs (AMD EPYC, Intel Xeon)."]}